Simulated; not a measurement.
{"formula": "Ti5Se8", "space_group": "C2/m", "property": "magnetic ground state among collinear orders", "method": {"name": "r²SCAN", "program": "dft", "known_error": "On metals with no moment on V to Ni or in an f shell in our tests, it told rightly whether a magnet has a net moment or is an antiferromagnet in 4 of 7, gave moments to 7 of 18 that have no magnetic order, and made weak magnets' moments several times too large. Its competing phases and elements may have used one too. Put on one zero, their energies agreed within 0.13 meV per atom in nine of ten, but about one magnetic run in fifty ended in another state."}, "notes": ["The moments are spins alone, and a site's is that within a sphere whose radius is about 0.4 of its atom's shortest bond.", "A label such as Ti1 counts that element's sites, in the structure's order.", "Without a U, r²SCAN can turn an insulating sulfide or selenide with moments into a metal, as r²SCAN did GaV₄S₈ in our tests, though most such metals had no gap in HSE06 either.", "r²SCAN can give a metal moments that are too large, or that the real one lacks, and can choose the wrong order."], "caution": "Some of these results are doubtful; see the notes after them.", "structure": {"cell": {"a": 11.985, "b": 7.278, "c": 8.583, "beta": 133.26}, "sites": [["Ti", "2a", 0, 0, 0], ["Ti", "4h", 0, 0.2788, 0.5], ["Ti", "4i", 0.2522, 0, 0.0124], ["Se", "4i", 0.035, 0, 0.3329], ["Se", "4i", 0.4571, 0, 0.6769], ["Se", "8j", 0.2079, 0.2511, 0.1724]], "relaxed_in": "r²SCAN", "starting_structure": "a calculated one, made by putting other elements into a structure from the Materials Project or the Crystallography Open Database and relaxing it with the learned potential PET-OMat"}, "values": {"magnetic_order": "antiferromagnetic", "kind_of_order_is_decided_in_this_method": true, "net_moment_μB_per_formula_unit": 0.0, "site_moments_μB": {"Ti1": [0.04, -0.04], "Ti2": [0.49, -0.49], "Ti3": [0.14, -0.14]}, "list_of_orders": [{"order": "spins opposed in none of the Ti2–Ti2 pairs at 4.06 Å, none at 6.01 Å and all at 6.27 Å", "energy_meV_per_magnetic_atom": -4.7}, {"order": "the ground state's order (spins opposed in all of the Ti2–Ti2 pairs at 4.06 Å, half at 6.01 Å and half at 6.27 Å)", "energy_meV_per_magnetic_atom": -4.6}, {"order": "parallel spins", "energy_meV_per_magnetic_atom": 0}, {"order": "spins opposed in none of the Ti2–Ti2 pairs at 4.06 Å, all at 6.01 Å and none at 6.27 Å", "energy_meV_per_magnetic_atom": 0.8}]}, "ground_state": {"method": "r²SCAN", "program": "dft", "energy_above_hull_meV_per_atom": 0}, "notes_on_the_results": {"notes": ["By their coarse meshes of k-points, the list's energies can be several meV off.", "Spins are parallel out to 3.22 Å, and opposed in all of the Ti2–Ti2 pairs at 4.06 Å. The spins form (1 1 −1) layers 2.5 to 3.1 Å apart, two up and two down.", "This is the lowest state found from 11 collinear starts. The list's distances and energies, per magnetic atom, are from rougher runs with fewer k-points, on the structure relaxed from parallel spins. With the full k-points, and relaxed only where that promised a gain, this state lies 4.1 meV per magnetic atom below parallel spins. Relaxing this order promised next to no gain, so its structure is the one to which the parallel start relaxed. The list leaves out further states, from +2.1 up. The atoms that count as magnetic here are 2/5 of the Ti."]}}